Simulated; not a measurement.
{"material": "amorphous SiO₂/largely crystalline HfO₂ with an oxide layer of 50% Lu and 50% Tl", "family": "dipole layers between amorphous silica and largely crystalline hafnia", "design": {"dopant": "Tl", "codopant": "Lu", "share": 50}, "added_cations_1e14_per_cm2": {"Lu": 3.63, "Tl": 3.63}, "method": "Learned potentials made this structure. NEP89 quenched the two films, and PET-MAD relaxed them, and then, with every mass set to 25 u, melted the middle of the stack at 5000 K, held it at 3200 K for 4.5 ps, cooled it to 1400 K in 9 ps and then to 100 K, and relaxed it. r²SCAN at 500 eV (PAW, Γ point, dipole correction) then relaxed it for up to 12 steps, towards 0.12 eV/Å. Atoms tagged 0 stayed where the potentials put them, and those tagged 2 moved as one body. The undoped stacks' and crystalline oxides' values were calculated beforehand in the DFT code, with the same PAW files. A threshold shift is the vacuum step of a blank, which is the same stack with a layer of HfO₂, less this stack's.", "check_against_measurements": "This method missed its check: for six elements, differences between mean shifts were 0.32 V off, where 0.25 was allowed and predicting no change gives 0.44. That supports a large change's direction, and not its size. The other quantities are unchecked. No measured shift was compared for Lu. No measured shift was compared for Tl.", "limits": "There is no silicon channel, gate metal or fixed charge, and the layer was put at the interface by hand. The potentials have no explicit long-range electrostatics. PET-MAD's energies favour large dipoles more than r²SCAN's do, so it probably exaggerates differences between layers. The slab's free faces can set its gap. The melt's height is fixed by an assumed volume for each oxide, which the added thickness mostly repeats.", "note": "This is one small glass. Its step scatters from glass to glass by 0.6 to 1.2 V, depending on the layer, so only the mean of many is a prediction. A state's shares are as the DFT code divides it among the atoms, and another division would give other shares.", "zero_of_the_shifts": "The blank only adds HfO₂ to HfO₂, which should shift nothing, yet its vacuum step lies 0.26 ± 0.05 V from that of the stack with no layer, for an unknown cause. So the zero of these shifts is unsure by about that much, and those from the blank were mostly more negative than the measured ones.", "threshold_shift_of_all_cells_V": {"mean": -0.734, "standard_error": 0.084, "cells": 125, "mean_from_the_stack_with_no_layer": -0.454}, "r2SCAN": {"vacuum_step_hafnia_less_silica_eV": -2.243, "slab_gap_eV": 3.544, "highest_filled_state_shares": {"O": 0.58, "Si": 0.01, "Hf": 0.01, "Tl": 0.34, "Lu": 0.06}, "lowest_empty_state_shares": {"O": 0.4, "Si": 0.0, "Hf": 0.59, "Tl": 0.0, "Lu": 0.0}, "threshold_shift_V": 1.292, "largest_force_left_eV_per_angstrom": 0.046, "dopants": {"Lu": {"effective_coordination_number": 4.53, "oxygen_bond_angstrom": 2.133, "share_of_its_oxygens_on_Si": 0.71, "share_of_its_oxygens_on_Hf": 0.29}, "Tl": {"effective_coordination_number": 4.56, "oxygen_bond_angstrom": 2.785, "share_of_its_oxygens_on_Si": 0.69, "share_of_its_oxygens_on_Hf": 0.31}}, "Si_O_Si_bridges": 41, "oxygens_on_one_Si": 14, "O_O_bonds": 0}, "structure_from_the_learned_potentials": {"cell_angstrom": [10.5, 10.5, 29.0], "elements": "O O O O Si O O Si O O O Si O O Si O O Si O O O O O O O O O O Si O Si O Si O O Si O Si O O O O Si O Si O O Si O O Si Si Si O O Si O O O O O Si Si O Si Si O Si Si Si O O O O O O O O O O Hf Hf Hf Hf Hf O Hf O O Hf Hf O O O O O O O O Hf O O O Hf Hf O Hf O O Hf Hf O Hf O O Hf O O O O O O Hf O O Hf Hf Hf O O Hf Hf Hf O Hf O O O O O O O O O Tl Tl Tl O Lu Lu O Tl Lu O Lu O O O O O", "tags": "0100001010110000100011001011011001110111011010101010100011111110001101102121212122212111221212222211221212211112222121111221121121112222111112211111111111111111", "positions_angstrom": [[1.927, 1.31, 7.649], [8.55, 9.829, 13.442], [3.949, 4.829, 5.878], [0.362, 1.265, 5.528], [1.901, 1.433, 6.016], [4.692, 8.739, 5.394], [4.526, 7.923, 17.837], [2.369, 4.428, 6.008], [1.355, 1.809, 11.977], [0.579, 6.617, 7.452], [10.251, 8.525, 14.994], [4.318, 8.405, 16.238], [9.398, 4.539, 7.229], [5.057, 4.369, 8.079], [8.849, 8.543, 6.074], [2.846, 0.21, 5.502], [8.219, 6.552, 9.683], [0.757, 1.27, 8.766], [10.086, 7.746, 5.353], [2.122, 8.178, 5.873], [9.372, 1.143, 11.765], [6.312, 4.844, 10.489], [7.41, 8.107, 5.441], [7.438, 3.297, 8.454], [5.568, 2.479, 9.986], [5.612, 6.641, 6.688], [4.831, 7.822, 9.368], [0.561, 9.9, 12.726], [5.364, 5.053, 6.648], [1.53, 4.391, 11.686], [4.455, 2.427, 11.159], [6.166, 9.104, 7.512], [8.04, 3.655, 6.977], [3.14, 2.858, 10.372], [0.022, 5.242, 9.553], [8.713, 8.152, 9.245], [9.86, 1.13, 7.961], [0.395, 0.568, 11.585], [4.344, 0.952, 11.823], [0.718, 2.688, 9.589], [2.357, 2.89, 5.455], [7.628, 8.982, 10.031], [5.924, 4.761, 12.149], [6.804, 4.389, 6.167], [1.633, 3.026, 10.905], [1.598, 4.3, 7.464], [6.818, 0.724, 11.864], [5.981, 8.136, 6.204], [5.49, 8.956, 11.996], [1.528, 5.65, 5.253], [5.516, 10.403, 11.308], [9.491, 1.085, 6.374], [6.098, 3.782, 9.222], [8.904, 10.156, 5.922], [3.611, 9.394, 7.7], [0.962, 7.053, 5.935], [4.874, 3.51, 12.308], [9.634, 6.089, 11.982], [10.164, 7.892, 10.0], [0.755, 0.182, 10.019], [9.409, 5.46, 16.208], [8.135, 0.75, 12.739], [9.395, 2.064, 14.982], [8.875, 8.168, 7.648], [4.966, 9.235, 8.591], [0.256, 5.11, 7.967], [4.455, 7.318, 15.084], [9.721, 6.354, 10.43], [3.306, 9.262, 6.1], [10.085, 9.781, 14.065], [5.238, 10.384, 9.696], [8.444, 2.309, 6.154], [2.51, 6.531, 23.685], [6.186, 3.869, 16.259], [2.506, 1.282, 23.688], [6.148, 2.62, 19.4], [6.008, 8.971, 23.743], [9.314, 2.669, 19.349], [4.255, 1.321, 21.733], [6.041, 7.92, 19.81], [9.508, 5.16, 22.213], [4.258, 2.575, 23.317], [0.759, 7.823, 23.315], [9.678, 4.252, 17.911], [7.757, 7.824, 23.315], [2.813, 9.035, 16.345], [0.749, 6.795, 19.614], [9.512, 0.18, 20.11], [7.757, 1.324, 21.732], [0.758, 2.573, 23.316], [0.704, 1.609, 19.568], [2.509, 8.972, 23.747], [9.905, 3.38, 14.197], [0.76, 4.045, 21.927], [0.754, 1.323, 21.731], [2.508, 3.723, 23.745], [9.507, 6.528, 23.685], [7.755, 6.574, 21.73], [8.927, 2.736, 16.405], [2.369, 9.478, 18.29], [6.006, 6.53, 23.685], [9.508, 3.719, 23.738], [0.888, 2.999, 17.99], [2.51, 10.41, 22.218], [9.459, 9.343, 18.528], [6.008, 1.282, 23.688], [6.008, 5.16, 22.214], [9.505, 7.94, 19.961], [9.636, 5.403, 19.885], [7.763, 6.656, 19.568], [4.22, 1.487, 19.591], [7.758, 9.297, 21.927], [6.008, 10.41, 22.217], [9.509, 8.968, 23.738], [6.009, 3.722, 23.742], [7.756, 1.45, 19.662], [4.256, 6.572, 21.728], [5.28, 6.228, 12.323], [7.797, 0.139, 18.121], [2.471, 2.7, 19.982], [5.934, 5.414, 20.033], [4.258, 4.045, 21.928], [4.258, 7.822, 23.315], [10.253, 0.695, 14.941], [4.064, 2.854, 18.012], [7.758, 2.575, 23.316], [6.099, 9.36, 18.327], [5.8, 4.184, 18.151], [4.258, 9.295, 21.928], [2.539, 7.955, 19.628], [2.51, 4.099, 18.545], [4.305, 6.789, 19.596], [9.51, 10.41, 22.215], [0.762, 9.296, 21.929], [2.508, 5.16, 22.215], [7.758, 4.046, 21.926], [6.007, 0.157, 20.067], [5.622, 9.418, 16.243], [2.451, 0.217, 20.041], [0.574, 8.143, 17.957], [7.85, 8.088, 18.036], [9.508, 1.278, 23.688], [0.757, 6.571, 21.731], [0.956, 5.531, 17.954], [6.798, 7.664, 14.209], [3.176, 7.819, 12.559], [5.082, 1.515, 15.409], [2.478, 5.446, 20.102], [7.873, 4.356, 15.125], [6.279, 7.338, 10.672], [4.218, 0.024, 18.233], [3.744, 4.997, 14.846], [0.357, 4.957, 13.218], [4.135, 5.387, 18.094], [0.485, 6.905, 16.071], [7.995, 1.741, 14.08], [7.12, 4.608, 13.193], [1.528, 5.977, 14.581], [7.712, 5.048, 18.237], [0.676, 0.151, 18.148]]}, "structure_after_r2SCAN": {"cell_angstrom": [10.5, 10.5, 29.0], "elements": "O O O O Si O O Si O O O Si O O Si O O Si O O O O O O O O O O Si O Si O Si O O Si O Si O O O O Si O Si O O Si O O Si Si Si O O Si O O O O O Si Si O Si Si O Si Si Si O O O O O O O O O O Hf Hf Hf Hf Hf O Hf O O Hf Hf O O O O O O O O Hf O O O Hf Hf O Hf O O Hf Hf O Hf O O Hf O O O O O O Hf O O Hf Hf Hf O O Hf Hf Hf O Hf O O O O O O O O O Tl Tl Tl O Lu Lu O Tl Lu O Lu O O O O O", "tags": "0100001010110000100011001011011001110111011010101010100011111110001101102121212122212111221212222211221212211112222121111221121121112222111112211111111111111111", "positions_angstrom": [[1.927, 1.31, 7.649], [8.545, 9.758, 13.303], [3.949, 4.829, 5.878], [0.362, 1.265, 5.528], [1.901, 1.433, 6.016], [4.692, 8.739, 5.394], [4.431, 7.794, 17.496], [2.369, 4.428, 6.008], [1.356, 1.809, 11.972], [0.579, 6.617, 7.452], [10.163, 8.443, 14.885], [4.21, 8.299, 15.908], [9.398, 4.539, 7.229], [5.057, 4.369, 8.079], [8.849, 8.543, 6.074], [2.846, 0.21, 5.502], [8.209, 6.527, 9.645], [0.757, 1.27, 8.766], [10.086, 7.746, 5.353], [2.122, 8.178, 5.873], [9.396, 1.1, 11.683], [6.277, 4.822, 10.416], [7.41, 8.107, 5.441], [7.438, 3.297, 8.454], [5.59, 2.423, 9.942], [5.612, 6.641, 6.688], [4.822, 7.819, 9.362], [0.587, 9.856, 12.666], [5.364, 5.053, 6.648], [1.682, 4.372, 11.58], [4.459, 2.327, 11.086], [6.166, 9.104, 7.512], [8.04, 3.655, 6.977], [3.14, 2.657, 10.261], [0.029, 5.239, 9.552], [8.687, 8.139, 9.237], [9.86, 1.13, 7.961], [0.43, 0.546, 11.547], [4.365, 0.892, 11.841], [0.688, 2.682, 9.588], [2.357, 2.89, 5.455], [7.587, 8.949, 10.022], [5.883, 4.693, 12.041], [6.804, 4.389, 6.167], [1.68, 2.975, 10.846], [1.598, 4.3, 7.464], [6.825, 0.68, 11.773], [5.981, 8.136, 6.204], [5.498, 8.895, 11.997], [1.528, 5.65, 5.253], [5.518, 10.331, 11.298], [9.491, 1.085, 6.374], [6.084, 3.742, 9.185], [8.904, 10.156, 5.922], [3.611, 9.394, 7.7], [0.962, 7.053, 5.935], [4.82, 3.454, 12.213], [9.616, 6.031, 11.949], [10.125, 7.889, 10.014], [0.813, 0.166, 9.995], [9.355, 5.336, 15.942], [8.148, 0.689, 12.622], [9.374, 1.949, 14.878], [8.875, 8.168, 7.648], [4.966, 9.235, 8.591], [0.256, 5.11, 7.967], [4.35, 7.206, 14.774], [9.701, 6.338, 10.402], [3.306, 9.262, 6.1], [10.062, 9.7, 13.953], [5.203, 10.37, 9.702], [8.444, 2.309, 6.154], [2.406, 6.392, 23.337], [6.094, 3.712, 15.953], [2.402, 1.143, 23.34], [6.064, 2.474, 19.064], [5.904, 8.832, 23.396], [9.238, 2.538, 19.093], [4.151, 1.183, 21.386], [5.936, 7.789, 19.47], [9.405, 5.021, 21.866], [4.155, 2.436, 22.97], [0.656, 7.685, 22.967], [9.597, 4.135, 17.652], [7.653, 7.685, 22.967], [2.711, 8.935, 16.02], [0.668, 6.671, 19.293], [9.404, 0.023, 19.762], [7.654, 1.185, 21.385], [0.655, 2.435, 22.968], [0.61, 1.472, 19.233], [2.405, 8.833, 23.399], [9.945, 3.231, 14.102], [0.656, 3.906, 21.579], [0.65, 1.184, 21.384], [2.405, 3.584, 23.397], [9.403, 6.389, 23.338], [7.652, 6.435, 21.383], [8.842, 2.612, 16.275], [2.265, 9.35, 17.962], [5.903, 6.392, 23.338], [9.405, 3.581, 23.391], [0.795, 2.87, 17.688], [2.407, 10.271, 21.871], [9.359, 9.206, 18.169], [5.904, 1.143, 23.34], [5.904, 5.022, 21.867], [9.394, 7.801, 19.604], [9.539, 5.271, 19.571], [7.651, 6.532, 19.22], [4.139, 1.35, 19.247], [7.654, 9.158, 21.58], [5.904, 10.272, 21.87], [9.405, 8.829, 23.391], [5.905, 3.583, 23.394], [7.674, 1.312, 19.312], [4.152, 6.433, 21.381], [5.234, 6.141, 12.275], [7.703, 0.007, 17.77], [2.384, 2.559, 19.658], [5.831, 5.278, 19.697], [4.154, 3.906, 21.58], [4.154, 7.684, 22.968], [10.22, 0.582, 14.867], [3.975, 2.714, 17.692], [7.655, 2.436, 22.968], [6.006, 9.232, 17.979], [5.699, 4.036, 17.827], [4.154, 9.156, 21.581], [2.46, 7.82, 19.302], [2.426, 3.952, 18.223], [4.21, 6.655, 19.246], [9.406, 10.271, 21.868], [0.658, 9.158, 21.581], [2.405, 5.021, 21.867], [7.654, 3.908, 21.579], [5.921, 0.018, 19.726], [5.519, 9.31, 15.916], [2.345, 0.078, 19.707], [0.51, 8.022, 17.67], [7.741, 7.947, 17.689], [9.405, 1.139, 23.34], [0.654, 6.432, 21.383], [0.882, 5.403, 17.658], [6.773, 7.627, 14.088], [3.041, 7.662, 12.309], [4.959, 1.41, 14.924], [2.389, 5.305, 19.772], [7.822, 4.206, 14.904], [6.26, 7.282, 10.648], [4.12, -0.113, 17.915], [3.691, 4.885, 14.63], [0.356, 4.798, 13.052], [4.044, 5.254, 17.754], [0.431, 6.764, 15.823], [7.982, 1.666, 13.967], [7.142, 4.483, 12.987], [1.512, 5.909, 14.333], [7.609, 4.92, 17.916], [0.575, 0.028, 17.815]]}, "run_times": ["melt and quench of 2 cells with the learned potential PET-MAD, 64 runs (160 atoms): 1,968 to 5,215 s each on 4 vCPUs (AMD EPYC, Intel Xeon).", "r²SCAN relaxation, 125 runs (160 atoms): 128 to 1,288 s each on 16 vCPUs (AMD EPYC, Intel Xeon).", "HSE06 single point, 4 runs (160 atoms): 514 to 918 s each on 16 vCPUs (AMD EPYC, Intel Xeon)."]}